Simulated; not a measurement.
{"series": "Rh adatoms on faces of Ni", "what_changes": "the face", "about": "These values are gathered from the members' own records, and the series may have further members that aren't given here. A pair of members is compared in the methods that have both. The methods disagree on it if two put it in opposite orders, each by more than any stated margin, and it's otherwise too close to tell if one is within that margin. Signs are counted likewise. A percentage is null where the mean size is within the margin. Agreement between methods doesn't show that they're right.", "quantities": [{"quantity": "barrier for hopping, in the easiest direction, in eV", "methods_and_checks": ["Plane-wave PAW in the DFT code. Sites and paths were searched on a learned potential that was corrected to each member's first method, and were converged in every semilocal one, while any hybrid's values are single points. A barrier for hopping is the highest saddle on the lowest route that was found from the adatom's lowest site to a copy of it, less that site's energy. On flat faces, mostly of metals, r²SCAN+rVV10's barriers have a median error of 26% against 87 measurements, which misses our mark of 20%."], "members": [{"member": "Ni(100)", "RPBE": 0.835, "r²SCAN+rVV10": 0.9}, {"member": "Ni(111)", "RPBE": 0.046, "r²SCAN+rVV10": 0.055}], "agreement": {"margin": 0.02, "r²SCAN+rVV10 against RPBE": {"on_each_member's_sign": {"agree": 2, "disagree": 0}, "on_each_pair's_order": {"agree": 1, "disagree": 0}, "mean_difference": 0.037, "mean_absolute_difference_as_percent_of_the_mean_size": 8.4, "mean_absolute_difference_in_changes_between_members_as_percent_of_their_mean_size": 7.1}}}, {"quantity": "adsorption energy, in eV", "methods_and_checks": ["Plane-wave PAW in the DFT code. Sites and paths were searched on a learned potential that was corrected to each member's first method, and were converged in every semilocal one, while any hybrid's values are single points. An adsorption energy is from the clean slab and the free atom, and is negative where the atom binds. Against 26 measured adsorption energies of metal atoms, nearly all on metals, r²SCAN+rVV10's median error is 26% (0.53 eV; always guessing the measured median gives 15%), and it binds too strongly in 21. That misses our mark of 10%."], "members": [{"member": "Ni(100)", "RPBE": -4.238, "r²SCAN+rVV10": -5.002}, {"member": "Ni(111)", "RPBE": -3.64, "r²SCAN+rVV10": -4.168}], "agreement": {"margin": 0.02, "r²SCAN+rVV10 against RPBE": {"on_each_member's_sign": {"agree": 2, "disagree": 0}, "on_each_pair's_order": {"agree": 1, "disagree": 0}, "mean_difference": -0.646, "mean_absolute_difference_as_percent_of_the_mean_size": 16.4, "mean_absolute_difference_in_changes_between_members_as_percent_of_their_mean_size": 39.5}}}]}